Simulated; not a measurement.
{"formula": "Cs2Ni3S4", "space_group": "P6_3/mmc", "property": "refractive index and optical absorption", "method": {"name": "r²SCAN+rVV10 by independent particles, moved to HSE06's gap, without excitons, local fields, phonons or spin–orbit coupling", "program": "dft"}, "notes": ["The onsets share the error of HSE06's gap. In our tests on eight compounds of Cr, Fe, Co or Ni without moments, HSE06's gap was always wider than the measured one, by 0.5 to 2.3 eV, about as much as it lay above plain r²SCAN's.", "Coordinates of k are in the reciprocal axes of the conventional cell.", "The remaining notes are on the crystal's structure and ground state.", "The gap in r²SCAN+rVV10 is typically 20 to 30% too narrow, by our tests."], "caution": "Some of these results are doubtful; see the notes after them.", "values": {"refractive_index_at_long_wavelengths": 2.35, "electronic_permittivity": 5.54, "refractive_index_at_589_nm": 2.56, "refractive_index_at_589_nm_by_polarisation": {"across c": 2.61, "along c": 2.44}, "birefringence_at_long_wavelengths": 0.16, "birefringence_at_589_nm": 0.176, "abbe_number": null, "onset_of_direct_absorption_at_1_per_μm_eV": 2.79, "onset_above_band_gap_eV": 0.41, "onset_of_direct_absorption_at_10_per_μm_eV": 2.97, "direct_absorption_at_589_nm_per_μm": 0, "efficiency_of_an_ideal_solar_cell_0.5_μm_thick_by_direct_absorption_percent": 6.1}, "structure": {"cell": {"a": 5.81, "c": 14.951}, "sites": [["Cs", "4f", "1/3", "2/3", 0.0877], ["Ni", "6h", 0.8337, 0.6674, 0.25], ["S", "4e", 0, 0, 0.1548], ["S", "4f", "1/3", "2/3", 0.6548]], "relaxed_in": "r²SCAN+rVV10", "starting_structure": "a calculated one from the Materials Project"}, "ground_state": {"method": "r²SCAN+rVV10", "program": "dft", "energy_above_hull_meV_per_atom": 0, "magnetic_order": "none"}, "notes_on_the_results": {"notes": ["The shift to HSE06's gap, of 1.46 eV, is probably set by d or f levels. It would then be false for the other transitions, and this spectrum far from the real one.", "Every transition is moved up by 1.46 eV, which makes the least direct gap 2.73 eV, as in HSE06. The band gap in HSE06 is 2.38 eV, and without phonons nothing is absorbed between the two.", "The transition across r²SCAN+rVV10's least direct gap, at a point near k = (0.21, 0.21, 0), is forbidden or nearly so: its Kane energy 2|p|²/m is under 0.01 eV. The first transition at that point whose mean Kane energy is 1 eV or more lies 0.86 eV higher.", "Some polarisation reaches 1 per μm at 2.76 eV, and at 3.42 eV all of them do, a spread of 0.66 eV. By axis, it is first reached at 3.42 eV across c and 2.76 eV along c.", "Up to 10 eV, the mean ε₂, smoothed, has 7 peaks, of which the lowest in energy and the most prominent are 2.6 at 3.0 eV, 11 at 3.7 eV, 5.5 at 4.7 eV and 6.1 at 6.0 eV.", "The mean index rises by 0.2248 from 656 to 486 nm, for an Abbe number of 6.9, which doesn't count, since the crystal absorbs at or near those wavelengths.", "Sunlight (AM1.5G) offers 7.8 mA/cm² above the band gap of 2.38 eV, of which a film 500 nm thick on a mirror, with no reflection at its front, absorbs 3.2 by direct transitions. With only the radiative loss of a perfect absorber with that gap, a film's efficiency would be 6.1%. With so indirect a gap a real film also absorbs with a phonon's help, as silicon does, and could be far more efficient. That is as uncertain as the absorption near the edge.", "The shift exceeds the gap that it corrects, so the strength of the absorption near the edge is uncertain."], "on_the_method": {"known_error": "In our test on pyrite, in which so large a shift was set by d levels, this method put the edge of absorption over 1 eV too high."}}, "run_times": {"this_property": ["HSE06 single point with band energies (18 atoms, 50 k-points, bands at 6 k-points): 68 s on 16 vCPUs (AMD EPYC).", "r²SCAN+rVV10 single point with independent-particle optics, 2 runs (18 atoms, 50 k-points): 34 s (1 k-point for the optics, 57 empty bands) and 14 min (111 empty bands) on 4 vCPUs (AMD EPYC).", "Together these used 77 vCPU-minutes."]}}